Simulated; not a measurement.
{"formula": "Ba2PuO3N", "space_group": "Immm", "property": "band gap", "method": {"name": "HSE06, without phonons or spin–orbit coupling", "program": "dft", "known_error": "We have no test on such magnets, and in our tests on four magnetic dioxides of actinides HSE06 missed the measured gap by 0.3 eV on average."}, "notes": ["Whether the gap is direct is judged in the zone of the magnetic cell, which is twice as large as the crystal's primitive cell and folds its bands.", "Spin–orbit coupling, which is left out, splits a partly filled f shell, and may change this gap markedly.", "The remaining notes are on the crystal's structure and ground state.", "A partly filled 5f shell has several states in r²SCAN, and a calculation can end in one that is up to 0.1 eV per atom above the lowest, with another gap and another ranking of the magnetic orders.", "r²SCAN puts the filled 5f levels of plutonium too high and the empty ones too low, so the real gap may be much wider than r²SCAN's, as it was by 1.5 to 2 eV in our tests of three dioxides.", "r²SCAN can choose the wrong magnetic order, or give one to a crystal that really has none."], "caution": "The crystal's structure or ground state is in some doubt; see the notes after the results.", "values": {"band_gap_eV": 2.78, "gap_type": "direct", "least_direct_gap_eV": 2.78, "band_gap_with_spin_orbit_eV": null}, "structure": {"cell": {"a": 4.193, "b": 4.424, "c": 13.649}, "sites": [["Ba", "4i", 0, 0, 0.3523], ["Pu", "2a", 0, 0, 0], ["O", "2d", 0.5, 0, 0.5], ["O", "4i", 0, 0, 0.1614], ["N", "2b", 0, 0.5, 0.5]], "relaxed_in": "r²SCAN", "starting_structure": "a calculated one from the Alexandria database"}, "ground_state": {"method": "r²SCAN", "program": "dft", "energy_above_hull_meV_per_atom": 12, "band_gap_eV": 0.97, "band_gap_with_spin_orbit_eV": 0.96, "magnetic_order": "antiferromagnetic"}, "notes_on_the_results": {"notes": ["HSE06 with spin–orbit coupling isn't set up here for magnets. The change that the coupling makes in r²SCAN would leave a gap of 2.77 eV, but what it does to this partly filled shell there needn't hold in HSE06.", "The remaining notes are on the crystal's structure and ground state.", "The ground state's moments on plutonium are the spins alone, without the orbital moments that spin–orbit coupling brings. The real moments on plutonium, and their order, may be quite different, or they may vanish."]}, "run_times": {"this_property": ["HSE06 single point with band energies, 2 runs (14 atoms, 32 k-points, bands at 2 k-points, spin-polarised): 2.4 to 4.3 min each on 16 vCPUs.", "PBEsol+U single point, 2 runs (14 atoms, 20 k-points, spin-polarised): 9 to 17 s each on 4 vCPUs.", "PBEsol+U search for the lowest filling of the orbitals (14 atoms, 20 k-points, spin-polarised, light settings): 30 s on 4 vCPUs (AMD EPYC).", "Together these used 1.8 vCPU-hours."]}}